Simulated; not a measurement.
{"formula": "CaLaNi4In2", "space_group": "Pmm2", "property": "plasma frequency and Fermi velocity", "method": {"name": "r²SCAN", "program": "The DFT code and BoltzTraP2 26.3.1", "known_error": "In our tests on 28 metals, its plasma frequencies missed the measured ones by 13% in the median and were mostly too high, most of all in the magnets Fe and FeSn, at 1.7 and 2.6 times the measured."}, "notes": ["BoltzTraP2 interpolated the bands from 1533 irreducible k-points. The sums over the Fermi surface are at 300 K, without spin–orbit coupling. The plasma frequency is Drude's, unscreened. All electrons are taken to have one mean free path λ, which isn't calculated. Correlations that make electrons heavier are left out."], "values": {"plasma_frequency_eV": 3.64, "rms_fermi_velocity_1e5_m_per_s": 3.65, "resistivity_times_mean_free_path_1e-16_ohm_m2": 14.8, "lowest_plasma_frequency_eV": 3.54, "highest_plasma_frequency_eV": 3.75, "resistivity_times_mean_free_path_along_best_axis_1e-16_ohm_m2": 13.6, "resistivity_times_mean_free_path_along_worst_axis_1e-16_ohm_m2": 16.8}, "structure": {"cell": {"a": 4.065, "b": 5.183, "c": 7.085}, "sites": [["Ca", "1a", 0, 0, 0], ["La", "1b", 0, 0.5, 0.4423], ["Ni", "1a", 0, 0, 0.6144], ["Ni", "1b", 0, 0.5, 0.8141], ["Ni", "2h", 0.5, 0.2453, 0.7151], ["In", "1c", 0.5, 0, 0.374], ["In", "1d", 0.5, 0.5, 0.0461]], "relaxed_in": "r²SCAN", "starting_structure": "a calculated one from the Open Quantum Materials Database"}, "ground_state": {"method": "r²SCAN", "program": "dft", "energy_above_hull_meV_per_atom": 33, "magnetic_order": "none"}, "notes_on_the_results": {"notes": ["The plasma frequency is 3.75 eV along b, 3.63 along a and 3.54 along c, with a root mean square of 3.64. On their own k-mesh, these sums have 0.71 states per eV and atom at the Fermi level.", "The resistivity times λ is 13.6 × 10⁻¹⁶ Ω m² along b, 14.5 along a and 16.8 along c, with a harmonic mean of 14.8."]}, "run_times": {"this_property": ["r²SCAN single point with band energies (8 atoms, 280 k-points, bands at 96 k-points): 31 s on 4 vCPUs (AMD EPYC).", "r²SCAN single point with band energies, 7 runs (8 atoms, 280 k-points): from 17 s (bands at 236 k-points) to 26 s (bands at 595 k-points) on 16 vCPUs (AMD EPYC), summing to 2.6 min.", "BoltzTraP2, band interpolation and Boltzmann transport, 4 runs (8 atoms, 6 bands): from 5 s (96 irreducible k-points) to 12 s (1,533 irreducible k-points) on 4 vCPUs, summing to 27 s.", "Together these used 45 vCPU-minutes."]}}